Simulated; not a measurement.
{"formula": "Ca2N", "space_group": "R-3m", "property": "relaxed structure and ground state", "method": {"name": "r²SCAN+D3", "program": "dft", "in_general": "The crystal is relaxed with density functional theory in a plane-wave PAW code, using r²SCAN+D3, with spin. That is r²SCAN, a meta-GGA functional, with the D3(BJ) correction for dispersion forces. DFT starts from a learned potential's guess (PET-MAD or PET-OMat) where that lies near the starting structure, and from the starting structure too where the guess goes far. A few collinear magnetic orders are tried wherever a moment survives, and the relaxation keeps the starting symmetry unless such an order lowers it. All this is at 0 K, for perfectly ordered crystals, without zero-point energy, spin–orbit coupling or a Hubbard U. D3 adds an attraction between pairs of atoms, whose strength goes by their elements and their numbers of neighbours. It is used with Becke–Johnson damping and without its three-body term. D4 has one, but its pair terms differ too, since they depend on charges and have other fitted numbers. In the binding between layers, chains or molecules, that difference outweighed the triples in about half of 38 crystals that we compared. For some elements the pairs' strength can change abruptly with the number of neighbours, which put steps of up to 75 meV per atom in the energies of their measured crystals as we scaled the cells. Such steps turned up with Cr, Mn, Fe, Co, Ni, Ge, Mo, Tc, Ru, Pd, In, Sn, W, Re, Tl and Pb, though seldom with some of them."}, "values": {"volume_Å3_per_atom": 23.42, "density_g_per_cm3": 2.23, "formation_energy_eV_per_atom": -0.94, "band_gap_eV": 0.0, "magnetic_order": "none"}, "structure": {"cell": {"a": 3.571, "c": 19.082}, "sites": [["Ca", "6c", 0, 0, 0.2681], ["N", "3a", 0, 0, 0]], "relaxed_in": "r²SCAN+D3", "starting_structure": "a measured one from the Crystallography Open Database", "before_relaxation": {"space_group": "R-3m", "cell": {"a": 3.627, "c": 18.972}, "sites": [["Ca", "6c", 0, 0, 0.2663], ["N", "3a", 0, 0, 0]]}}, "measured": ["Measured at 298 K: a = 3.627 Å and c = 18.972 Å (Baker et al., Acta Crystallographica E, 2001; COD 2200084). The relaxed volume is 2.5% smaller. In the measured cell, the relaxed fractional coordinates put every atom within 0.04 Å of its measured place."], "notes_on_the_results": {"notes": ["Relaxed Ca₂N: space group R-3m, 3 atoms in the primitive cell, 23.42 Å³ per atom, 2.23 g/cm³", "Neighbours: Ca has 3 N at 2.41 Å [CaN₃, with angles of 96°]. N has 6 Ca at 2.41 Å [NCa₆ octahedron, angles 84 to 96°]. The shortest Ca–Ca distance is 3.23 Å.", "The strongest bonds, judged by their lengths, form layers, and the shortest contact between those is Ca–Ca at 4.39 Å.", "Formation energy: −0.940 eV per atom, from fcc Ca (space group Fm-3m) and N₂ molecules.", "Magnetism: no moments survive from a start with parallel spins. The first, coarse run had moments, which died in the relaxation.", "Band gap (r²SCAN+D3): none, so it is a metal. The density of states at the Fermi level, averaged over about 0.1 eV, is 0.27 per eV per atom."]}, "run_times": {"this_calculation": ["r²SCAN+D3 single point, 3 runs (3 atoms): from 4 s (196 k-points, spin-polarised) to 6 s (500 k-points, spin-polarised, light settings) on 4 vCPUs (AMD EPYC), summing to 14 s.", "r²SCAN+D3 relaxation (3 atoms, 578 k-points, spin-polarised, 6 steps): 9 s on 4 vCPUs (AMD EPYC).", "r²SCAN+D3 relaxation (3 atoms, 3,200 k-points, 5 steps): 7 s on 16 vCPUs (AMD EPYC).", "r²SCAN+D3 single point with band energies (3 atoms, 722 k-points, bands at 300 k-points): 12 s on 4 vCPUs (AMD EPYC).", "s-dftd3, D3 dispersion energies at several volumes (3 atoms): 2 s on 4 vCPUs (AMD EPYC).", "Together these used 4.3 vCPU-minutes."]}}